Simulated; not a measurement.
{"formula": "Nb2Cr4Ga3C3", "space_group": "C2/c", "property": "Bader charges", "method": {"name": "r²SCAN, with Bader's analysis of the density", "program": "our DFT code", "known_error": "In our tests on over 100 crystals, our DFT code's and VASP's mean charges of an element differed by 0.01 e in the median, and by about 0.3 e at most, in perchlorates, where our DFT code's match a calculation with all the electrons."}, "notes": ["A Bader charge is not an oxidation state: in a salt it's usually smaller, and in an alloy it also counts how the atoms share the space.", "Our own script averages the atoms' charges, and gives any maximum of the density on a bond between two like atoms of a non-metal or metalloid to those atoms.", "Electrons between the atoms, as in an electride, count as an atom's unless the density has a maximum there.", "The remaining notes are on the crystal's structure and ground state.", "r²SCAN puts the magnetic metals Cr, Fe and Co too low in energy beside many of their compounds, so one that has been made can seem unstable, most of all where that element is among its competing phases.", "r²SCAN can give a metal moments that are too large, or that the real one lacks, and can choose the wrong order."], "structure": {"cell": {"a": 8.958, "b": 5.176, "c": 12.957, "beta": 103.64}, "sites": [["Nb", "8f", 0.0474, 0.0827, 0.8955], ["Cr", "8f", 0.1099, 0.4147, 0.0799], ["Cr", "8f", 0.224, 0.417, 0.4201], ["Ga", "4e", 0, 0.4982, 0.25], ["Ga", "8f", 0.2082, 0.1237, 0.25], ["C", "4c", 0.25, 0.25, 0], ["C", "8f", 0.0841, 0.2521, 0.5001]], "relaxed_in": "r²SCAN", "starting_structure": "a calculated one from the Open Quantum Materials Database"}, "values": {"mean_charges_e": {"Nb": 1.41, "Cr": 0.93, "Ga": -0.52, "C": -1.65}, "mean_basin_volumes_Å3": {"Nb": 13.4, "Cr": 9.7, "Ga": 16.7, "C": 10.1}}, "ground_state": {"method": "r²SCAN", "program": "our DFT code", "energy_above_hull_meV_per_atom": 14, "magnetic_order": "antiferromagnetic"}, "run_times": {"this_property": ["Our DFT code, r²SCAN single point with Bader charges (24 atoms, 300 k-points, spin-polarised): 4.0 min on 16 vCPUs (AMD EPYC)."]}}